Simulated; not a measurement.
{"formula": "In4AsP3", "space_group": "P-43m", "property": "a dopant's or impurity's charge states, levels and formation energy", "of": {"defect": "S on P's site"}, "series": ["Guests on P's site in In4AsP3 (P-43m)", "S on P's site in different crystals"], "results": {"r²SCAN+rVV10": {"method": {"name": "r²SCAN+rVV10 supercell at one k-point, searched from several starting structures in PBEsol, corrected for its size, and set against HSE06's band edges, with the energies of the states that are stable or nearly so from a larger supercell of 96 atoms at four k-points", "program": "VASP 6.6.1 for the supercells and the alignment of the band edges, and our DFT code for the host's permittivities, gap in HSE06 and competing phases, with our own scripts for the search, the relaxations and the size correction", "known_error": "As it's run here, 16 levels of single donors were 0.12 eV from measured ones on average, or 39% of their mean depth. It gave no value for 4 more, which may be the harder ones. The tests of the method as it's run here weren't blind: the calculation, and our rules for which values count, were refined after results on those cases had been seen, though nothing was fitted to them. With earlier builds and no larger supercell, a blind test missed our pass mark on 20 donors, whose depths were 0.15 eV from measured ones on average (75% of the mean depth). Formation energies were checked only for 8 interstitial 3d metals in Si, and were 0.43 eV (16%) from measured ones on average, and mostly too low.", "formation_energies": "They are VASP's, all lowered by 0.04 eV, which is our DFT code's difference from it on single points at a charge of +1, each with its own elements. That is because VASP's PAW files here are lighter."}, "values": {"host_band_gap_in_HSE06_eV": 1.15, "stable_charges": [1, 0], "transition_levels": [{"charges": "+1/0", "rests_on": "a hydrogen-like model with r²SCAN's band mass", "above_valence_band_eV": 1.14, "below_conduction_band_eV": 0.01, "kind": "shallow donor"}], "formation_energy_with_fermi_level_at_valence_band_top_eV": {"+1": -0.68, "0": 0.46}, "formation_energy_with_fermi_level_in_mid_gap_eV": -0.11, "growth_for_these_energies": {"favours_the_defect": "most", "chemical_potentials_from_elements_at_0_K_eV": {"S": -1.04, "P": -0.33}, "in_equilibrium_with": ["solid InP from the Materials Project", "solid InS from the Materials Project"]}}, "bader_charges": {"method": "Bader's partition of r²SCAN+rVV10's density in our DFT code, on VASP's structures and spins, in units of e. They are usually much smaller than formal charges.", "by_the_cell's_charge": {"+1": {"guest": -0.98, "atom_that_it_replaces": -0.96, "nearest_neighbours": [{"element": "In", "count": 4, "mean_charge": 1.01, "in_the_perfect_crystal": 0.93}]}}}, "second_code": {"method": "Our DFT code repeated the stable states in r²SCAN+rVV10 as single points on VASP's structures and spins, with its own PAW files and its own energies of the elements. It then searched each for a lower electronic state, with the spin free and the atoms held. The structures, the band edges, any change in a larger supercell and any hydrogen-like estimate are taken from the first calculation, so those aren't checked.", "formation_energy_from_the_elements_in_mid_gap": {"VASP_eV": -0.78, "dft_eV": -0.81, "difference_as_percent": -4.5}, "search_by_charge": {"+1": "It found no state more than 0.05 eV lower."}}}, "HSE06": {"method": {"name": "HSE06 supercell at one k-point, with the atoms relaxed from where r²SCAN+rVV10 left them after a search in PBEsol, and corrected for its size, with r²SCAN+rVV10's changes of energy in a larger supercell of 96 atoms at four k-points", "program": "Our DFT code, after the semilocal runs in VASP 6.6.1, with our own scripts for the search, the relaxations and the size correction", "known_error": "As it's run here, 19 levels of single donors were 0.10 eV from measured ones on average, or 32% of their mean depth. It gave no value for 1 more, which may be the harder ones. The tests of the method as it's run here weren't blind: the calculation, and our rules for which values count, were refined after results on those cases had been seen, though nothing was fitted to them. With an earlier build of VASP, no larger supercell and the atoms held, a blind test missed our pass mark on 20 donors, whose depths were 0.13 eV from measured ones on average (59% of the mean depth)."}, "values": {"host_band_gap_eV": 1.15, "stable_charges": [1, 0], "transition_levels": [{"charges": "+1/0", "rests_on": "a hydrogen-like model with r²SCAN's band mass", "above_valence_band_eV": 1.15, "below_conduction_band_eV": 0.0, "kind": "shallow donor"}]}}, "DD-RSH-CAM": {"method": {"name": "DD-RSH-CAM supercell at one k-point, with the atoms relaxed from where r²SCAN+rVV10 left them after a search in PBEsol, and corrected for its size, with r²SCAN+rVV10's changes of energy in a larger supercell of 96 atoms at four k-points", "program": "Our DFT code, after the semilocal runs in VASP 6.6.1, with our own scripts for the search, the relaxations and the size correction", "known_error": "As it's run here, 20 levels of single donors were 0.15 eV from measured ones on average, or 50% of their mean depth, and mostly too deep. The tests of the method as it's run here weren't blind: the calculation, and our rules for which values count, were refined after results on those cases had been seen, though nothing was fitted to them. With an earlier build of VASP, no larger supercell and the atoms held, a blind test missed our pass mark on 17 donors, whose depths were 0.19 eV from measured ones on average (79% of the mean depth)."}, "values": {"host_band_gap_eV": 1.18, "stable_charges": [1, 0], "transition_levels": [{"charges": "+1/0", "rests_on": "a hydrogen-like model with r²SCAN's band mass", "above_valence_band_eV": 1.18, "below_conduction_band_eV": 0.0, "kind": "shallow donor"}]}}}, "agreement": "The functionals r²SCAN+rVV10, HSE06 and DD-RSH-CAM agree that this defect can turn positive (a donor level), and that it is stable at a charge of +1 and 0. A level counts here however deep it is, and needn't dope the crystal. The one level that can be compared is (+1/0): r²SCAN+rVV10, HSE06 and DD-RSH-CAM make it shallow by the same hydrogen-like model, and differ by 1% of the gap. These results aren't independent: the hybrids start from r²SCAN+rVV10's structures and spins, or from each other's, and try no other charge, and r²SCAN+rVV10 takes HSE06's band edges.", "formation_energy_from_the_elements_in_mid_gap": {"about": "The guest comes from its element at 0 K, and any atom that it replaces returns to its own, so no compound limits their chemical potentials. The Fermi level is in the middle of HSE06's gap, and each method has its own lowest charge there. The elements have r²SCAN's structures and magnetic orders in each method, but for weak moments and moves worth under 0.05 eV, and any change that r²SCAN found in a larger supercell is added in each. Unless it's noted otherwise, the r²SCAN and rev-vdW-DF2 values are VASP's, shifted by our DFT code's difference from it on single points in r²SCAN. The HSE06 value comes from the same code and supercells as its levels, with no dispersion forces. The rev-vdW-DF2 value comes from single points in VASP on r²SCAN's structures and spins, at each charge within 0.5 eV of the lowest in r²SCAN. HSE06's and rev-vdW-DF2's formation energies haven't been checked against measurements.", "r²SCAN+rVV10": {"program": "VASP, shifted towards our DFT code", "charge": 1, "energy_eV": -0.81}, "HSE06": {"program": "our DFT code", "charge": 1, "energy_eV": -0.77, "by_charge_with_fermi_level_at_valence_band_top_eV": {"+1": -1.34}}, "rev-vdW-DF2": {"program": "VASP, shifted towards our DFT code", "charge": 1, "energy_eV": -0.78}, "agreement": {"on_the_sign": "they agree", "spread_eV": 0.04, "spread_as_percent_of_the_mean_size": 5}}, "explaining_quantities": {"about": "These are for the first supercell, and the charges that came out stable, except those whose energy is only an estimate. Each functional relaxes from the last one's structure, and stops once it's predicted to gain under 8 meV more (16 in r²SCAN, after its first step), so distances may be a few hundredths of an Å off its own minimum, or still the last one's. One k-point can split bonds that should be equal, by as much as 6% for a soft centre in a narrow gap, and so a splitting of that size doesn't show a real distortion. A guest's move off its site may be false too. Orbitals are Kohn–Sham ones at the supercell's one k-point, which misses the band edges, and count from that functional's own valence-band top with no correction for the cell's charge, so they aren't transition levels. The nearest atoms needn't all be bonded.", "host_band_edges_on_r²SCAN+rVV10's_structure_with_the_mean_potentials_aligned": {"r²SCAN+rVV10": {"valence_band_top_eV": 0.0, "conduction_band_bottom_eV": 0.81}, "HSE06": {"valence_band_top_eV": -0.21, "conduction_band_bottom_eV": 0.93}}, "host_static_permittivity_in_r²SCAN_principal_values": [13.2, 13.2, 13.2], "r²SCAN+rVV10": {"moments_and_shares": "within VASP's atomic spheres", "nearest_atoms_of_the_replaced_atom_Å": {"In": [2.56, 2.56, 2.56, 2.56]}, "by_charge": {"+1": {"no_atom_moved_in_this_functional": true, "nearest_atoms_Å": {"In": [2.63, 2.64, 2.63, 2.64]}, "guest_off_its_site_Å": 0.01, "largest_move_of_a_host_atom_Å": 0.09, "the_cell's_moment_μB": 0, "highest_filled_orbital": {"eV": -0.65, "percent_on_the_guest": 0}, "lowest_empty_orbital": {"eV": 1.93, "percent_on_the_guest": 8}}}}, "HSE06": {"moments_and_shares": "Hirshfeld's and Voronoi's, in our DFT code", "nearest_atoms_of_the_replaced_atom_Å": {"In": [2.56, 2.56, 2.56, 2.56]}, "by_charge": {"+1": {"no_atom_moved_in_this_functional": true, "nearest_atoms_Å": {"In": [2.63, 2.64, 2.63, 2.64]}, "guest_off_its_site_Å": 0.01, "largest_move_of_a_host_atom_Å": 0.09, "the_cell's_moment_μB": 0, "highest_filled_orbital": {"eV": -0.69, "percent_on_the_guest": 0}, "lowest_empty_orbital": {"eV": 2.35, "percent_on_the_guest": 8}}}}, "DD-RSH-CAM": {"moments_and_shares": "Hirshfeld's and Voronoi's, in our DFT code", "nearest_atoms_of_the_replaced_atom_Å": {"In": [2.56, 2.56, 2.56, 2.56]}, "by_charge": {"+1": {"no_atom_moved_in_this_functional": true, "nearest_atoms_Å": {"In": [2.63, 2.64, 2.63, 2.64]}, "guest_off_its_site_Å": 0.01, "largest_move_of_a_host_atom_Å": 0.09, "the_cell's_moment_μB": 0, "highest_filled_orbital": {"eV": -0.67, "percent_on_the_guest": 0}, "lowest_empty_orbital": {"eV": 2.4, "percent_on_the_guest": 7}}}}}, "structure": {"host": {"relaxed_in": "r²SCAN+rVV10", "relaxed_by": "our DFT code", "cell": {"a": 5.934}, "sites": [["In", "4e", 0.2539, 0.2539, 0.2539], ["As", "1a", 0, 0, 0], ["P", "3c", 0, 0.5, 0.5]], "starting_structure": "an ordered model of a disordered alloy, made by putting other elements into a structure from the Materials Project or the Crystallography Open Database and relaxing it with the learned potential PET-OMat"}, "defect_in_r²SCAN+rVV10": {"supercell_vectors_Å": [[-5.934, -5.934, 5.934], [-5.934, 5.934, 5.934], [-5.934, 0.0, -11.868]], "the_16_nearest_atoms_from_the_guest_by_charge_Å": {"+1": [["In", -1.55, -1.49, 1.52], ["In", 1.55, 1.51, 1.51], ["In", -1.56, 1.51, -1.49], ["In", 1.56, -1.5, -1.5], ["As", -0.03, -2.95, -2.95], ["As", 0.03, -2.95, 2.97], ["As", 0.01, 2.96, -2.96], ["P", -2.97, -2.95, -0.01], ["P", 2.97, -2.96, 0.03], ["P", -2.97, -0.02, -2.95], ["P", 2.97, 2.97, -0.02], ["P", 2.96, -0.01, 2.97], ["As", -0.02, 2.97, 2.97], ["P", 2.97, 0.03, -2.96], ["P", -2.97, 2.97, 0.03], ["P", -2.97, 0.03, 2.98]]}}}, "notes": {"on all the methods": ["Charges from +3 to −1 were calculated, in a supercell of 48 atoms whose images lie 10.3 Å apart. There, at one mean-value k-point, away from Γ, VASP relaxed 20 defect structures with PBEsol, and then, with r²SCAN+rVV10, the best at each charge that the defect held. A relaxation stops, often at its first step in the second functional, once it is predicted to gain under 4 meV more in the first or 8 meV in the second (16 after its first step), and that gain is counted. One that runs out of steps may have up to 50 meV left. The size correction (after Kumagai and Oba) uses a static permittivity of 13.2. Of the structures in PBEsol, 4 began from random distortions, at a charge of +1. Where PBEsol left other forms near the best there, the lowest few were relaxed in r²SCAN+rVV10 too. Last, one in PBEsol began from the best structure of a nearby charge. That stage found no clearly lower state that is counted.", "At a charge of +1, it has 4 In at 2.64 Å, where P had 4 In at 2.56 Å.", "Only the nearest neighbours are listed, so longer bonds may be left out.", "Every value leaves out spin–orbit coupling, which in r²SCAN+rVV10 narrows the host's gap by 0.05 eV (6%).", "The host was relaxed with its symmetry kept. On a coarser k-mesh that both codes took, VASP's gap with the supercell's PAW files differs from our DFT code's in HSE06 by −0.004 eV (−0.3%), and in DD-RSH-CAM by −0.033 eV (−2.8%).", "DD-RSH-CAM's share of exact exchange comes from the electronic permittivity in r²SCAN, and wasn't made self-consistent. Fitted to the screening in the random-phase approximation on r²SCAN's bands, its inverse range is 1.20 Å⁻¹.", "The search can still miss a lower structure. In 91 settled defects of a random sample, twelve further random starting structures at each charge that they held lowered the least energy at some Fermi level by over 0.1 eV in 11, in r²SCAN's first supercell. The median of those falls was 0.4 eV (17% of the gap), and the largest 1.9 eV. Counting unstable charges too, 27 of 424 states fell by over 0.1 eV. This record's values include no such further random structures.", "To scale any error here, 0.1 eV is 8.7% of this crystal's gap in HSE06. The tests and other runs of ours that the methods' notes cite mostly used earlier builds of the programs."], "on r²SCAN+rVV10": ["Aligned by the mean electrostatic potential, HSE06's valence-band top lies 0.21 eV below r²SCAN+rVV10's, and its conduction-band bottom 0.12 eV above r²SCAN+rVV10's, whose gap is 0.81 eV with the supercell's settings. Unless it is said below, a deep level stays put while those edges move, so its depth changes by that edge's shift.", "With r²SCAN+rVV10, VASP also relaxed the states that are stable or nearly so in a larger supercell, of 96 atoms whose images lie 14.5 Å apart, and corrected them likewise. That changed their energies by −0.01 eV at +1. In that cell they and the perfect crystal were last relaxed with four k-points in place of one, which by itself changed their energies by up to 0.01 eV. The results include those changes, while the structures are the first cell's. Any other charge takes the change of the nearest one that was repeated. Counting from the valence-band top, the first cell alone gave (+1/0) shallow, under 0.01 eV from the conduction-band bottom by a hydrogen-like model.", "The level (+1/0) is shallow: no deeper state of its electron was found by a search that began in PBEsol, and a hydrogen-like model with a calculated band mass of 0.083 free-electron masses binds it by under 0.01 eV.", "These energies put the crystal 4 meV per atom above its competing phases of other formulas, which is within the functional's error, so it is taken as level with them, which narrows the chemical potentials' range or fixes them.", "With the Fermi level at the valence-band top, the formation energy is 2.11 eV at a charge of +3 and 2.91 eV at −1. By these runs those charges are never stable, and in a larger cell the defect may not keep them.", "With the Fermi level less than 0.68 eV above the valence-band top its energy is below zero, so it would form until it had pushed the Fermi level back.", "The chemical potentials rest on energies at 0 K in r²SCAN+rVV10, by our DFT code, of the elements, the host and any competing phases, each relaxed within its symmetry and searched for lower magnetic states in small cells. Those phases were picked from lists of known and predicted crystals by earlier calculations and learned potentials' estimates, so one may have been missed. Unmeasured cells that seem to be only the host with a little of the guest weren't counted.", "The formation energy depends only on the difference between the two chemical potentials, and other pairs may give the same."], "on HSE06": ["Our DFT code then relaxed the perfect cell and four of the defect's structures in HSE06, on the same lattice but without dispersion forces. The perfect cell's atoms hardly moved. The valence-band top and the gap of 1.15 eV are HSE06's by our DFT code for the crystal's own cell, whose atoms were relaxed likewise, but on a k-mesh and with its symmetry kept. That hardly changed the gap.", "At each structure's end our DFT code searched for a lower electronic state, with the net spin free. The atoms were held in that search, so it can miss a state that is lower only once they have moved. For the states that count it found none more than 0.03 eV lower.", "With r²SCAN+rVV10, VASP also relaxed the states that are stable or nearly so in a larger supercell, of 96 atoms whose images lie 14.5 Å apart, and corrected them likewise. That changed their energies by −0.01 eV at +1. In that cell they and the perfect crystal were last relaxed with four k-points in place of one, which by itself changed their energies by up to 0.01 eV. HSE06 wasn't run in that cell, and its energies at those charges are given the same changes. Any other charge takes the change of the nearest one that was repeated.", "As the Fermi level rises through the gap, the defect's charge goes from +1 to 0. (+1/0) is shallow: no deeper state of its electron was found, and a hydrogen-like model with a calculated band mass of 0.083 free-electron masses binds it by under 0.01 eV. No negative state was found to be stable in the gap.", "Counting from the valence-band top, the study from r²SCAN+rVV10's energies, in the same gap, has (+1/0) shallow, under 0.01 eV from the conduction-band bottom by a hydrogen-like model.", "The defect's own relaxation in HSE06 gained 0.01 eV at +3, 0.00 eV at +1, 0.01 eV at 0 and 0.01 eV at −1.", "A shallow level's depth isn't the hybrid's own, since the model takes the mass and permittivity that the study in r²SCAN used."], "on DD-RSH-CAM": ["Our DFT code then relaxed the perfect cell and four of the defect's structures in DD-RSH-CAM, on the same lattice but without dispersion forces. The perfect cell's atoms hardly moved. The valence-band top and the gap of 1.18 eV are DD-RSH-CAM's by our DFT code for the crystal's own cell, whose atoms were relaxed likewise, but on a k-mesh and with its symmetry kept. That hardly changed the gap. DD-RSH-CAM's share of exact exchange falls from 100% at short range to 10% at long range, which is the inverse of the crystal's electronic permittivity, and is half way between at 0.4 Å.", "At each structure's end our DFT code searched for a lower electronic state, with the net spin free. The atoms were held in that search, so it can miss a state that is lower only once they have moved. For the states that count it found none more than 0.03 eV lower.", "With r²SCAN+rVV10, VASP also relaxed the states that are stable or nearly so in a larger supercell, of 96 atoms whose images lie 14.5 Å apart, and corrected them likewise. That changed their energies by −0.01 eV at +1. In that cell they and the perfect crystal were last relaxed with four k-points in place of one, which by itself changed their energies by up to 0.01 eV. DD-RSH-CAM wasn't run in that cell, and its energies at those charges are given the same changes. Any other charge takes the change of the nearest one that was repeated.", "As the Fermi level rises through the gap, the defect's charge goes from +1 to 0. (+1/0) is shallow: no deeper state of its electron was found, and a hydrogen-like model with a calculated band mass of 0.083 free-electron masses binds it by under 0.01 eV. No negative state was found to be stable in the gap.", "Counting from the valence-band top, the study from r²SCAN+rVV10's energies, in HSE06's gap of 1.1 eV, has (+1/0) shallow, under 0.01 eV from the conduction-band bottom by a hydrogen-like model.", "The defect's own relaxation in DD-RSH-CAM gained 0.01 eV at +3, 0.00 eV at +1, 0.00 eV at 0 and 0.01 eV at −1.", "A shallow level's depth isn't the hybrid's own, since the model takes the mass and permittivity that the study in r²SCAN used."]}, "run_times": ["HSE06 single point, with a search for lower states, in our DFT code (48 atoms): 139 s on 8 vCPUs (AMD EPYC).", "HSE06 relaxation, with a search for lower states, in our DFT code, 5 runs (48 atoms): 65 to 540 s each on 8 vCPUs (AMD EPYC, Intel Xeon).", "HSE06 band edges of the host in our DFT code (8 atoms): 8 s on 16 vCPUs (AMD EPYC).", "HSE06 relaxation of the host's own cell in our DFT code (8 atoms): 31 s on 8 vCPUs (Intel Xeon).", "HSE06 band edges of the host in our DFT code (8 atoms): 15 s on 8 vCPUs (AMD EPYC).", "DD-RSH-CAM single point, with a search for lower states, in our DFT code (48 atoms): 132 s on 8 vCPUs (AMD EPYC).", "DD-RSH-CAM relaxation, with a search for lower states, in our DFT code, 5 runs (48 atoms): 64 to 744 s each on 8 vCPUs (AMD EPYC, Intel Xeon).", "DD-RSH-CAM band edges of the host in our DFT code (8 atoms): 11 s on 16 vCPUs (AMD EPYC).", "DD-RSH-CAM relaxation of the host's own cell in our DFT code (8 atoms): 18 s on 8 vCPUs (AMD EPYC).", "DD-RSH-CAM band edges of the host in our DFT code (8 atoms): 14 s on 8 vCPUs (AMD EPYC).", "HSE06 single point of a reference in our DFT code, 2 runs (4 to 32 atoms): 9 to 44 s each on 8 vCPUs (AMD EPYC).", "r²SCAN+rVV10 single point, with a search for lower states, in our DFT code, 2 runs (48 atoms): 34 to 53 s each on 8 vCPUs (AMD EPYC, Intel Xeon).", "r²SCAN+rVV10 single point of a reference in our DFT code, 2 runs (4 to 32 atoms): 6 s each on 8 vCPUs (AMD EPYC, Intel Xeon)."]}